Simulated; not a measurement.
{"formula": "CaSn2N2", "space_group": "R-3m", "property": "infrared spectrum", "method": {"name": "r²SCAN+rVV10, from the harmonic vibrations at Γ and the Born charges, with the response to a field in r²SCAN", "program": "dft", "known_error": "In our tests of r²SCAN on 200 measured infrared and Raman lines of 41 crystals, half of the frequencies were within 1.6% and nine in ten within 7%, soft ones worst, but no intensity was compared with a measurement."}, "notes": ["By symmetry, the optical modes are 2A1g + 2Eg, seen in Raman spectra alone; and 2A2u + 2Eu, seen in infrared spectra alone.", "Only a few kinds of bond are examined in naming a mode's motion, so it may also stretch others.", "The lines are at their harmonic, transverse frequencies. Stability away from Γ wasn't calculated. Intensities are areas, averaged over directions and for a mole of the formula as it's written. A relative one has the largest as 100, and is null where symmetry forbids the line. Brackets give the direction of the field that is absorbed. Only the main shares of the kinetic energy are given.", "The values leave out spin–orbit coupling.", "The remaining notes are on the crystal's structure and ground state.", "The gap in r²SCAN+rVV10 is typically 20 to 30% too narrow, by our tests."], "values": {"infrared_active_lines": 4, "strongest_line_cm-1": 351, "its_intensity_km_per_mol": 4128, "total_intensity_km_per_mol": 5568, "highest_polar_longitudinal_frequency_cm-1": 573, "lines": [{"frequency_cm-1": 65, "symmetry": "Eg", "relative_intensity": null, "raman_active": true, "kinetic_energy": "Sn 97%"}, {"frequency_cm-1": 123, "symmetry": "A1g", "relative_intensity": null, "raman_active": true, "kinetic_energy": "Sn 94%"}, {"frequency_cm-1": 150, "symmetry": "Eu (⊥ c)", "relative_intensity": 2, "raman_active": false, "kinetic_energy": "Ca 76%, Sn 19%"}, {"frequency_cm-1": 315, "symmetry": "A2u (∥ c)", "relative_intensity": 2, "raman_active": false, "kinetic_energy": "Ca 83%, Sn 16%"}, {"frequency_cm-1": 351, "symmetry": "Eu (⊥ c)", "relative_intensity": 100, "raman_active": false, "kinetic_energy": "N 85%", "motion": "stretches Sn–N"}, {"frequency_cm-1": 362, "symmetry": "Eg", "relative_intensity": null, "raman_active": true, "kinetic_energy": "N 97%", "motion": "stretches Sn–N"}, {"frequency_cm-1": 464, "symmetry": "A2u (∥ c)", "relative_intensity": 32, "raman_active": false, "kinetic_energy": "N 90%", "motion": "stretches Sn–N"}, {"frequency_cm-1": 561, "symmetry": "A1g", "relative_intensity": null, "raman_active": true, "kinetic_energy": "N 94%", "motion": "stretches Sn–N"}]}, "structure": {"cell": {"a": 3.344, "c": 28.279}, "sites": [["Ca", "3a", 0, 0, 0], ["Sn", "6c", 0, 0, 0.2356], ["N", "6c", 0, 0, 0.3873]], "relaxed_in": "r²SCAN+rVV10", "starting_structure": "a calculated one from the Alexandria database"}, "ground_state": {"method": "r²SCAN+rVV10", "program": "dft", "energy_above_hull_meV_per_atom": 98, "magnetic_order": "none"}, "notes_on_the_results": {"notes": ["The Born charges, as means over directions and each element's atoms, are 2.32 for Ca, 2.24 for Sn and −3.40 for N. A line's dipole needn't follow from the mean Born charges, since their principal values run from 1.41 to 2.66 for Sn."]}, "run_times": {"this_property": ["r²SCAN+rVV10 finite-difference Γ-point phonons with their ground state (5 atoms, 169 k-points): 9 s on 16 vCPUs (AMD EPYC).", "r²SCAN DFPT permittivity and Born charges with their ground state (5 atoms, 169 k-points, further k-points of its own for the field's response): 40 s on 4 vCPUs (AMD EPYC).", "Together these used 5.1 vCPU-minutes."]}}